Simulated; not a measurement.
{"formula": "Sr2MoO5", "space_group": "C2/m", "property": "dielectric response", "method": {"name": "r²SCAN perturbation theory, at 0 K", "program": "dft", "known_error": "In our tests against measurements, in r²SCAN, electronic permittivities under 5, in transition metals' compounds, were typically 10% off (4 crystals), and static ones under 20 were 4% off (85, mostly measured at room temperature)."}, "notes": ["The indices and the reflectance, at normal incidence, hold well below the gap and above the vibrations, and the polarisability is by Clausius and Mossotti's relation. A single permittivity is a mean over directions, and the single index and the reflectance follow from the mean electronic permittivity. The principal indices are listed lowest first, and the birefringence is their spread.", "Tensors have x along a and y in the plane of a and b, and a Born tensor is that of the atom at its site's listed position, with a row for each direction of the field. An element's sites are numbered in the structure's order.", "The listed frequencies are harmonic, at Γ and transverse, with each degenerate set given once. Stability away from Γ wasn't calculated.", "The remaining notes are on the crystal's structure and ground state.", "The gap in r²SCAN is typically 20 to 30% too narrow, by our tests."], "values": {"static_permittivity": 9.99, "electronic_permittivity": 3.22, "ionic_permittivity": 6.77, "refractive_index": 1.79, "principal_refractive_indices": [1.764, 1.802, 1.816], "birefringence": 0.052, "reflectance_below_the_gap": 0.081, "electronic_polarisability_Å3_per_formula_unit": 14.0, "static_permittivity_tensor": [[6.68, 0, -1.28], [0, 13.0, 0], [-1.28, 0, 10.2]], "electronic_permittivity_tensor": [[3.12, 0, -0.03], [0, 3.25, 0], [-0.03, 0, 3.29]], "born_charges_e": [{"site": "Sr1", "mean": 2.56, "tensor": [[2.58, 0, 0], [0, 2.84, 0], [-0.44, 0, 2.27]]}, {"site": "Sr2", "mean": 2.51, "tensor": [[2.38, 0, 0.18], [0, 2.49, 0], [0.2, 0, 2.64]]}, {"site": "Mo", "mean": 3.73, "tensor": [[3.57, 0, -0.27], [0, 3.62, 0], [0.07, 0, 3.99]]}, {"site": "O1", "mean": -2.35, "tensor": [[-2.04, 0, -0.11], [0, -2.7, 0], [0.07, 0, -2.32]]}, {"site": "O2", "mean": -1.5, "tensor": [[-2.85, 0, 0.02], [0, -0.87, 0], [0.14, 0, -0.78]]}, {"site": "O3", "mean": -1.53, "tensor": [[-1.17, 0, -0.61], [0, -0.75, 0], [-0.74, 0, -2.68]]}, {"site": "O4", "mean": -1.71, "tensor": [[-1.24, -0.35, 0.39], [-0.41, -2.32, 0.99], [0.35, 0.97, -1.56]]}], "infrared_active_frequencies_cm-1": [57, 87, 102, 108, 120, 139, 157, 178, 188, 285, 320, 327, 331, 347, 374, 409, 436, 784, 827, 865, 917], "permittivity_that_each_adds": [2.07, 0.99, 0.86, 0.45, 0.18, 0.0, 0.13, 0.17, 0.0, 0.06, 0.04, 0.0, 0.34, 0.08, 0.51, 0.24, 0.21, 0.18, 0.14, 0.12, 0.02], "other_optical_frequencies_cm-1": [48, 61, 65, 74, 106, 118, 128, 152, 159, 172, 197, 227, 301, 316, 330, 333, 359, 364, 378, 512, 802, 838, 854, 911], "highest_polar_longitudinal_frequency_cm-1": 933}, "structure": {"cell": {"a": 12.804, "b": 6.068, "c": 7.464, "beta": 108.53}, "sites": [["Sr", "4i", 0.015, 0, 0.7727], ["Sr", "4i", 0.3548, 0, 0.9029], ["Mo", "4i", 0.3154, 0, 0.3677], ["O", "4g", 0, 0.2458, 0], ["O", "4i", 0.1859, 0, 0.4019], ["O", "4i", 0.4146, 0, 0.5932], ["O", "8j", 0.1757, 0.2664, 0.7727]], "relaxed_in": "r²SCAN", "starting_structure": "a calculated one from the Open Quantum Materials Database"}, "ground_state": {"method": "r²SCAN", "program": "dft", "energy_above_hull_meV_per_atom": 93, "magnetic_order": "none"}, "notes_on_the_results": {"notes": ["Of the 6.77 that the ions add to the mean permittivity, 2.07 comes from the vibration at 57 cm⁻¹ (kinetic energy 59% O, 26% Sr and 15% Mo), 0.99 from that at 87 cm⁻¹ (75% Sr and 23% O) and 0.86 from that at 102 cm⁻¹ (47% Sr, 28% Mo and 25% O). The polar vibrations' mean frequency, weighted by what each adds and taken over inverse squares, is 86 cm⁻¹.", "The lowest optical vibration's kinetic energy is 37% Sr, 32% Mo and 31% O, and the highest one's 97% O.", "The structure's symmetry forbids piezoelectricity."]}, "run_times": {"this_property": ["r²SCAN DFPT Γ-point phonons, permittivity and Born charges with their ground state (16 atoms, 60 k-points, further k-points of its own for the field's response): 43 s on 16 vCPUs (AMD EPYC)."]}}